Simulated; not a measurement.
{"formula": "C10H8Cl2Cu2N2", "space_group": "P2_1/c", "property": "spin–orbit splittings at the band edges", "method": {"name": "r²SCAN with spin–orbit coupling", "program": "dft", "known_error": "In our tests on 11 semiconductors with no atom heavier than tellurium, r²SCAN's split-off energies were typically 5% under the measured ones (in Carrier and Wei, arXiv:cond-mat/0403409), while its gaps are usually too narrow, and its spin splittings have had only one test against measurement (Sakano et al., arXiv:1205.3005)."}, "notes": ["The bands, and so the gap, were made self-consistent with spin–orbit coupling, with no atom moved.", "The crystal has an inversion, which with time reversal keeps every level twofold, so no band's spins are split.", "Coordinates of k are in the reciprocal axes of the conventional cell.", "The remaining notes are on the crystal's structure and ground state.", "r²SCAN binds monovalent Cu in halides too weakly against divalent Cu and the metal, by 0.3 to 0.5 eV for each Cu atom in our tests against measurement. So it makes the real CuCl, CuBr and CuI unstable, and halides with less Cu too stable.", "r²SCAN+rVV10 puts Cu's and Ag's filled d levels too high, so such a compound's gap is typically 0.6 to 1.1 eV too narrow, and can close."], "structure": {"cell": {"a": 3.661, "b": 12.656, "c": 11.197, "beta": 91.35}, "sites": [["N", "4e", 0.1197, 0.2223, 0.472], ["H", "4e", 0.139, 0.7358, 0.193], ["H", "4e", 0.2306, 0.5731, 0.6822], ["H", "4e", 0.2847, 0.0829, 0.1689], ["H", "4e", 0.3591, 0.2261, 0.6404], ["Cu", "4e", 0.2076, 0.0731, 0.4489], ["C", "4e", 0.0228, 0.0575, 0.9946], ["C", "4e", 0.0453, 0.7203, 0.6149], ["C", "4e", 0.0965, 0.6125, 0.6076], ["C", "4e", 0.1862, 0.1181, 0.0861], ["C", "4e", 0.2299, 0.2256, 0.0713], ["Cl", "4e", 0.3137, 0.4995, 0.15]], "relaxed_in": "r²SCAN+rVV10", "starting_structure": "a measured one from the Crystallography Open Database"}, "values": {"r²SCAN_gap_without_the_coupling_eV": 0.87, "r²SCAN_gap_with_the_coupling_eV": 0.86, "valence_top_at": "near k = (0, 0.42, 0)", "conduction_bottom_at": "zone-boundary point k = (0.5, 0, 0)", "valence_spin_splitting_meV": 0, "valence_spin_splitting_coefficient_α_eV_Å": 0, "conduction_spin_splitting_meV": 0, "conduction_spin_splitting_coefficient_α_eV_Å": 0}, "ground_state": {"method": "r²SCAN+rVV10", "program": "dft", "energy_above_hull_meV_per_atom": 248, "magnetic_order": "none"}, "notes_on_the_results": {"notes": ["Without the coupling, neither edge is a threefold level that lies clear of the other bands, so no split-off energy is given."]}, "run_times": {"this_property": ["r²SCAN single point (48 atoms, 16 k-points): 21 s on 4 vCPUs (AMD EPYC).", "r²SCAN single point (48 atoms, 90 k-points): 16 s on 16 vCPUs (AMD EPYC).", "r²SCAN single point with band energies, 2 runs (48 atoms, 48 k-points): 23 s (bands at 30 k-points) and 36 s (bands at 108 k-points) on 16 vCPUs (AMD EPYC).", "r²SCAN+SOC single point with band energies (48 atoms, 32 k-points, with a search for the band edges over many further k-points): 38 s on 16 vCPUs (AMD EPYC).", "Together these used 32 vCPU-minutes."]}}